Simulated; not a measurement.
{"formula": "BaCu4Ge2", "space_group": "Cmmm", "property": "relaxed structure and formation energy", "method": {"name": "r²SCAN", "program": "dft", "known_error": "On alloys and other crystals with few anions or none in our tests, it missed measured formation enthalpies by 0.05 eV per atom and volumes by 1.5% on average. Its competing phases and elements may have used any of our builds. Put on one zero, their energies agreed within 0.13 meV per atom in nine of ten, but about one magnetic run in fifty ended in another state."}, "notes": ["A learned potential took the relaxation's first steps, and DFT finished it. No distortion of lower symmetry was looked for, except any that an order of spins or orbitals brings, so the crystal may be unstable against one.", "The hull is built from a list of measured and predicted phases of these elements, in the same method. Most of those were relaxed by a learned potential and then loosely by DFT, which in a few left the potential's cell as it was.", "In our tests the cohesive energies of 22 transition metals missed by 0.4 eV per atom on average, and a compound carries its elements' errors in proportion.", "The states at the Fermi level are averaged over about 0.1 eV.", "A label such as Cu1 counts that element's sites, in the structure's order.", "The formation energy is relative to bcc Ba, fcc Cu and diamond Ge.", "Our list of phases has no other structure of this formula, so none was compared."], "structure": {"cell": {"a": 4.173, "b": 14.788, "c": 4.205}, "sites": [["Ba", "2a", 0, 0, 0], ["Cu", "4i", 0, 0.2982, 0], ["Cu", "4j", 0, 0.2021, 0.5], ["Ge", "4j", 0, 0.3783, 0.5]], "relaxed_in": "r²SCAN", "before_relaxation": {"source": "a calculated one from the Alexandria database", "space_group": "Cmmm", "cell": {"a": 4.301, "b": 13.846, "c": 4.363}, "sites": [["Ba", "2a", 0, 0, 0], ["Cu", "4i", 0, 0.3023, 0], ["Cu", "4j", 0, 0.199, 0.5], ["Ge", "4j", 0, 0.3869, 0.5]]}}, "values": {"formation_energy_eV_per_atom": -0.199, "energy_above_hull_meV_per_atom": 72, "cohesive_energy_eV_per_atom": 3.82, "band_gap_eV": 0.0, "states_at_fermi_level_per_eV_per_atom": 0.4, "unenhanced_sommerfeld_coefficient_mJ_per_K2_per_mol_of_atoms": 0.93, "density_g_per_cm3": 6.87, "volume_Å3_per_atom": 18.53, "magnetic_order": "none", "dimensions_of_bonding": 3, "is_polar": false, "nearest_neighbours_Å": {"Cu–Ge": 2.4, "Ba–Ge": 3.47}, "neighbours": {"Ba": "8 Ge at 3.47 Å, 8 Cu (4 at 3.64 and 4 at 3.65 Å) and 4 Ba (2 at 4.17 and 2 at 4.20 Å)", "Cu1": "2 Ge at 2.41 Å, 8 Cu (2 at 2.53, 2 at 2.54 and 4 at 2.96 Å) and 2 Ba at 3.64 Å", "Cu2": "3 Ge (2 at 2.40 and 1 at 2.60 Å), 8 Cu (2 at 2.52, 2 at 2.54 and 4 at 2.96 Å) and 2 Ba at 3.65 Å", "Ge": "5 Cu (2 at 2.40, 2 at 2.41 and 1 at 2.60 Å) and 4 Ba at 3.47 Å"}, "shortest_distances_of_other_pairs_Å": {"Ge–Ge": 3.6}, "lowest_mixture_of_other_formulas": [{"formula": "Cu", "share_of_atoms": 0.571}, {"formula": "BaGe2", "space_group": "Pnma", "share_of_atoms": 0.429, "formation_energy_eV_per_atom": -0.631, "structure_is_from": "the Materials Project"}], "energy_above_that_mixture_meV_per_atom": 72}, "notes_on_the_results": {"notes": ["No lower state came from starting with parallel or opposed spins."]}, "run_times": {"relaxation_and_ground_state": ["The learned potential PET-MAD, first guess at the structure, which DFT may not use (7 atoms): 15 s on 4 vCPUs (AMD EPYC).", "r²SCAN single point, 8 runs (7 atoms): from 8 s (288 k-points, light settings) to 22 s (672 k-points) on 4 vCPUs (AMD EPYC), summing to 1.8 min.", "r²SCAN single point, 4 runs (14 atoms, 144 k-points, spin-polarised, light settings): 12 to 18 s each on 16 vCPUs (AMD EPYC), summing to 62 s.", "r²SCAN relaxation (7 atoms, 336 k-points, 6 steps): 12 s on 16 vCPUs (AMD EPYC).", "r²SCAN single point with band energies (7 atoms, 336 k-points, bands at 302 k-points): 10 s on 16 vCPUs (AMD EPYC).", "Together these used 30 vCPU-minutes."]}}